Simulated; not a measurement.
{"property": "segregation of a dopant, solute or vacancy to a planar fault", "host": "Ru", "host_structure": "hcp", "fault": "I1 stacking fault on (0 0 0 1)", "guest": "Te on a site of Ru", "series": ["Guests on sites of Ru at the I1 stacking fault on (0 0 0 1) in hcp Ru"], "definition": "A segregation energy is that of the cell with the guest at a site, less that with it at the reference, 10.7 Å from the fault's middle. A negative one means that the fault binds the guest.", "method": "r²SCAN, with plane waves and PAW, in a fixed periodic cell of 132 sites, in which the faults lie 23 Å apart and the guest 9.4 Å from its images. The learned potential PET-MAD, which knows no charge, relaxed 15 starts, with the guest or its neighbours pushed off each site. r²SCAN relaxed every atom, from each ideal site, keeping each start's symmetry. The plane waves faded out smoothly about a cutoff of 450 eV, with Gaussian smearing of 0.2 eV, and energies are taken to zero width. It was relaxed on 4×4×1 k-points, and its energy is on 7×7×2. The DFT code's search for lower electronic states ran on each final structure, on the coarser mesh, and included magnetic ones. PBEsol and RPBE repeated the main sites as single points on r²SCAN's structures, at 360 and 360 eV. The structures were scaled by 0.996 for PBEsol and 1.011 for RPBE, which brings the pure host to that functional's own volume. There is no spin–orbit coupling, and no vibration or temperature. Neighbours are listed out to 3.22 Å, or to 1.22 times the nearest one's distance if that is more.", "known_errors": "No segregation energy has been checked directly. The changes that they imply in an intrinsic fault's energy missed their check against four measured alloys of Cu and Ag, with 5 to 10% of solute: all fell, as measured, but the median error was 75% (8 mJ/m²), and the three of Cu fell too far. Wider or longer cells, or denser k-meshes, moved the energies of ten substitutional solutes in nonmagnetic elemental metals by 0.005 eV (5%) on average, and at most by 0.02. Larger cells weren't tried in compounds. A search with three times the starts and no symmetry changed one of 13 cases drawn at random, none of them an interstitial, by over 0.01 eV. That was Ni in TiN, by 0.06, which can leave its site in several directions. A metal's expansion is an estimate, corrected by the finer mesh's stress and a guessed stiffness, and can differ by 0.05 Å from its relaxed structure's.", "doubts": ["Some of these results are doubtful; see the notes after them."], "segregation_energy_on_the_site_nearest_the_fault's_middle_eV": {"r2SCAN": -0.583, "PBEsol": -0.546, "RPBE": -0.537}, "agreement": "The methods agree on the sign. They span 0.046, or 8% of their mean size.", "sites": [{"height_ang": 0.0, "segregation_energy_eV": {"r2SCAN": -0.583, "PBEsol": -0.546, "RPBE": -0.537}, "r2SCAN": {"without_the_guest": {"stacking": "cubic", "neighbours_ang": "6 Ru at 2.673, 6 Ru at 2.704", "bader_charge_e": -0.01}, "neighbours_ang": "6 Ru at 2.726, 4 Ru at 2.811, 2 Ru at 2.816", "move_off_the_site_ang": 0.0, "bader_charge_e": 0.1, "segregation_on_the_coarser_mesh_eV": -0.586}}, {"height_ang": -2.17, "segregation_energy_eV": {"r2SCAN": -0.389, "PBEsol": -0.371, "RPBE": -0.358}, "r2SCAN": {"without_the_guest": {"stacking": "hexagonal", "neighbours_ang": "3 Ru at 2.622, 3 Ru at 2.673, 6 Ru at 2.704", "bader_charge_e": 0.0}, "neighbours_ang": "3 Ru at 2.732, 3 Ru at 2.743, 6 Ru at 2.762", "move_off_the_site_ang": 0.06, "bader_charge_e": 0.13, "segregation_on_the_coarser_mesh_eV": -0.416}}, {"height_ang": -4.28, "segregation_energy_eV": {"r2SCAN": 0.095}, "r2SCAN": {"without_the_guest": {"stacking": "hexagonal", "neighbours_ang": "3 Ru at 2.622, 3 Ru at 2.643, 6 Ru at 2.704", "bader_charge_e": 0.01}, "neighbours_ang": "3 Ru at 2.693, 3 Ru at 2.712, 6 Ru at 2.762", "move_off_the_site_ang": 0.01, "bader_charge_e": 0.18, "segregation_on_the_coarser_mesh_eV": 0.087}}, {"height_ang": -8.55, "segregation_energy_eV": {"r2SCAN": -0.043}, "r2SCAN": {"without_the_guest": {"stacking": "hexagonal", "neighbours_ang": "3 Ru at 2.641, 3 Ru at 2.649, 6 Ru at 2.704", "bader_charge_e": 0.0}, "neighbours_ang": "5 Ru at 2.713, 1 Ru at 2.718, 2 Ru at 2.763, 4 Ru at 2.768", "move_off_the_site_ang": 0.01, "bader_charge_e": 0.16, "segregation_on_the_coarser_mesh_eV": -0.083}}, {"height_ang": -10.68, "role": "the reference", "stands_at_eV": 0.0, "r2SCAN": {"without_the_guest": {"stacking": "hexagonal", "neighbours_ang": "6 Ru at 2.640, 6 Ru at 2.704", "bader_charge_e": 0.0}, "neighbours_ang": "1 Ru at 2.700, 2 Ru at 2.705, 2 Ru at 2.714, 1 Ru at 2.719, 6 Ru at 2.764", "move_off_the_site_ang": 0.01, "bader_charge_e": 0.17}}], "change_in_the_fault's_energy_for_each_percent_of_those_sites_mJ_per_m2": {"about": "It's an estimate for dilute guests spread at random, with no segregation. One part sums the energies on the 5 atomic planes of Ru nearest the fault, and is uncertain by about 5.4, from the reference alone. The other is from the fault's own stress, as each per cent changes the lattice by +0.153%, taken as alike along all axes.", "r2SCAN": -27.5, "its_parts": {"from_the_sites": -29.7, "from_the_lattice": 2.2}}, "relaxation_volume_at_the_reference_from_the_cell's_pressure_r2SCAN_ang3": 6.2, "clean_fault_r2SCAN": {"energy_mJ_per_m2": 353, "expansion_along_the_normal_ang": 0.04, "volume_for_each_site_ang3": 13.52}, "perfect_crystal_r2SCAN": {"space_group": "P6_3/mmc (194)", "unstrained_cell_to_which_the_indices_refer": {"a_ang": 2.704, "b_ang": 2.704, "c_ang": 4.263, "alpha": 90.0, "beta": 90.0, "gamma": 120.0}, "bulk_modulus_at_fixed_shape_and_sites_GPa": 338}, "structures_r2SCAN": {"about": "The atoms are those nearest the guest, in Å from it, with z along the fault's normal.", "cell_ang": [[8.113, -4.684, 0.0], [0.0, 9.368, 0.0], [-1.352, 0.781, 23.483]], "at_a_height_of_0.0_ang": ["Te 0.000 0.000 0.000", "Ru 0.004 1.587 -2.215", "Ru 1.373 0.797 2.215", "Ru -1.373 -0.797 -2.215", "Ru -0.004 -1.587 2.215", "Ru -1.377 0.795 2.216", "Ru 1.377 -0.795 -2.216", "Ru 2.811 0.002 0.002", "Ru 1.404 -2.436 0.002", "Ru -2.811 -0.002 -0.002", "Ru -1.404 2.436 -0.002", "Ru 1.408 2.438 0.000", "Ru -1.408 -2.438 0.000", "Ru 2.697 -1.557 2.172", "Ru -2.697 1.557 -2.172", "Ru -0.003 3.123 2.173", "Ru 2.706 1.559 -2.173", "Ru -2.706 -1.559 2.173", "Ru 0.003 -3.123 -2.173", "Ru 0.006 -0.003 -4.289", "Ru -0.006 0.003 4.289", "Ru 1.346 -3.899 2.184", "Ru -1.346 3.899 -2.184", "Ru 2.709 -3.124 -2.182", "Ru 4.060 -0.784 -2.182", "Ru -4.060 0.784 2.182", "Ru -2.709 3.124 2.182", "Ru -4.056 -2.342 0.000", "Ru 0.000 4.684 0.000", "Ru -4.056 2.342 0.000"], "at_the_reference": ["Te 0.000 0.000 0.000", "Ru -1.378 0.796 2.181", "Ru 1.386 0.798 2.182", "Ru 0.002 -1.599 2.182", "Ru 1.372 0.803 -2.200", "Ru -0.010 -1.589 -2.200", "Ru -1.385 0.800 -2.199", "Ru 2.762 -0.012 -0.009", "Ru 1.392 -2.385 -0.009", "Ru 1.367 2.404 -0.009", "Ru -1.398 -2.385 -0.009", "Ru -2.766 -0.013 -0.012", "Ru -1.372 2.402 -0.012", "Ru -2.706 -1.566 2.131", "Ru 0.003 3.127 2.131", "Ru 2.701 -1.560 -2.149", "Ru 2.712 -1.566 2.132", "Ru -2.715 -1.561 -2.149", "Ru -0.006 3.131 -2.149", "Ru 0.002 -0.001 4.258", "Ru -0.011 0.007 -4.266", "Ru -4.055 0.781 2.134", "Ru -2.704 3.121 2.134", "Ru 1.355 -3.909 2.135", "Ru 4.052 0.787 -2.152", "Ru 1.345 -3.903 -2.152", "Ru -2.716 3.130 -2.153", "Ru 4.049 2.341 -0.011", "Ru -0.003 -4.677 -0.011", "Ru -4.055 2.341 -0.010"]}, "notes_on_the_results": {"doubts": ["The two farthest sites differ by 0.043 eV, or 7% of the largest energy near the fault, so the reference is that uncertain."]}, "run_times": ["r²SCAN relaxation of the perfect crystal, in the DFT code (2 atoms): 19 s on 8 vCPUs (AMD EPYC).", "r²SCAN relaxation of a fault, with single points of it and of the perfect crystal, in the DFT code (11 atoms): 214 s on 16 vCPUs (AMD EPYC).", "a search of a guest's sites and forms on the learned potential PET-MAD (132 atoms): 52 s on 16 vCPUs (AMD EPYC).", "r²SCAN runs of the wide cell without a guest, in the DFT code, 2 runs (132 atoms): 169 to 324 s each on 16 vCPUs (AMD EPYC).", "r²SCAN relaxation and single point of a guest at one site, in the DFT code, 5 runs (132 atoms): 2,736 to 3,473 s each on 16 vCPUs (AMD EPYC, Intel Xeon).", "PBEsol search for the perfect crystal's volume, in the DFT code (2 atoms): 7 s on 8 vCPUs (AMD EPYC).", "PBEsol single points on r²SCAN's structures, in the DFT code, 3 runs (132 atoms): 572 to 802 s each on 16 vCPUs (AMD EPYC).", "RPBE search for the perfect crystal's volume, in the DFT code (2 atoms): 9 s on 8 vCPUs (AMD EPYC).", "RPBE single points on r²SCAN's structures, in the DFT code, 3 runs (132 atoms): 539 to 891 s each on 16 vCPUs (AMD EPYC, Intel Xeon)."]}